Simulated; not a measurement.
{"formula": "MgNi6Ga5", "space_group": "Cmmm", "property": "vacancy", "of": {"defect": "Ni vacancy", "site": ["Ni", "4l", 0, 0.5, 0.2659], "charge": 0}, "method": {"name": "r²SCAN supercell, relaxed in a fixed cell", "program": "dft", "known_error": "In 25 pure metals the vacancy's energy was 0.3 eV from the measured one on average and up to 1.1 eV off; no alloy or metallic compound was checked, and of magnetic compounds only two oxides, whose O vacancies were 0.3 and 0.9 eV too high."}, "notes": ["It is in a supercell of 72 atoms that repeats every 10.4 Å.", "In the compound the chemical potential of Ni is at most its element's, and wherever it is lower, the vacancy costs less by as much.", "An element's sites are numbered in the order in which the structure lists them."], "structure": {"cell": {"a": 4.099, "b": 12.348, "c": 5.761}, "sites": [["Mg", "2a", 0, 0, 0], ["Ni", "4l", 0, 0.5, 0.2659], ["Ni", "8n", 0, 0.1748, 0.253], ["Ga", "2d", 0, 0, 0.5], ["Ga", "4i", 0, 0.3393, 0], ["Ga", "4j", 0, 0.3356, 0.5]], "relaxed_in": "r²SCAN", "starting_structure": "a calculated one from the Alexandria database"}, "values": {"formation_energy_with_its_atom_put_in_its_element_eV": 0.24, "the_same_with_no_atom_moved_eV": 0.44, "element_as": "ferromagnetic fcc Ni (space group Fm-3m)", "change_of_net_moment_muB": 0.0}, "ground_state": {"method": "r²SCAN", "program": "dft", "energy_above_hull_meV_per_atom": 26, "magnetic_order": "none"}, "notes_on_the_results": {"notes": ["Of the sites that DFT relaxed, the cheapest is Ni1.", "Relaxing moves the nearest atoms: 6 Ga by between 0.13 Å inwards and 0.02 Å outwards; 2 Mg by 0.13 Å inwards; 1 Ni by 0.05 Å outwards.", "A learned potential (PET-OMat) gave DFT its first guesses, and found no other low minimum by pushing the atoms around this vacancy. Also relaxed: Ni2, 0.14 eV higher (its largest move is Ga's 0.15 Å)."]}, "run_times": {"this_property": ["The learned potential PET-OMat, relaxations of a supercell with a vacancy (71 atoms, 2 defect positions): 27 s on 16 vCPUs (Intel Xeon).", "r²SCAN relaxation in a fixed cell, 3 runs (3×3×3 k-mesh, 4 steps): from 59 s (72 atoms) to 89 s (71 atoms) on 16 vCPUs, summing to 3.5 min.", "r²SCAN single point, 9 runs: from 19 s (12 atoms, 1,152 k-points) to 5.0 min (71 atoms, 192 k-points) on 16 vCPUs, summing to 16 min.", "r²SCAN single point (12 atoms, 162 k-points): 9 s on 4 vCPUs (AMD EPYC).", "Together these used 5.3 vCPU-hours.", "Its runs, timed or not, include those on the perfect crystal, but not any shared ones behind its element's energy."]}}